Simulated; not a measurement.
{"formula": "FeSi", "space_group": "P2_13", "property": "relaxed structure and ground state", "method": {"name": "B3LYP", "program": "dft", "in_general": "The crystal is relaxed with density functional theory in a plane-wave PAW code, using B3LYP, a hybrid functional that was fitted to molecules, with a fifth of exact exchange, with spin. DFT starts from a learned potential's guess (PET-MAD or PET-OMat) where that lies near the starting structure, and from the starting structure too where the guess goes far. A few collinear magnetic orders are tried wherever a moment survives, and the relaxation keeps the starting symmetry unless such an order lowers it. All this is at 0 K, for perfectly ordered crystals, without zero-point energy, spin–orbit coupling, a Hubbard U or long-range dispersion forces. Here r²SCAN relaxes each crystal first and searches its magnetic orders. B3LYP then relaxes it again on a coarser k-mesh, and its energy is corrected to the usual mesh by the change that r²SCAN shows between the two. In HSE06, where we tested it, that leaves an error of about 2 meV per atom in an insulator, and up to 20 in a metal. Where both functionals give a crystal no moments and a gap of over 0.15 eV, and r²SCAN shows that the coarser mesh displaces its structure, that is corrected in the same way."}, "caution": "Some of these results are doubtful; see the notes after them.", "structure": {"cell": {"a": 4.543}, "sites": [["Fe", "4a", 0.115, 0.115, 0.115], ["Si", "4a", 0.4056, 0.4056, 0.4056]], "relaxed_in": "B3LYP", "starting_structure": "a calculated one from the Materials Project", "before_relaxation": {"space_group": "P2_13", "cell": {"a": 4.402}, "sites": [["Fe", "4a", 0.1131, 0.1131, 0.1131], ["Si", "4a", 0.4087, 0.4087, 0.4087]]}}, "values": {"volume_Å3_per_atom": 11.72, "density_g_per_cm3": 5.95, "formation_energy_eV_per_atom": 0.065, "band_gap_eV": 0.58, "least_direct_gap_eV": 0.69, "magnetic_order": "antiferromagnetic", "net_spin_moment_μB_per_formula_unit": 0.0, "largest_atomic_spin_moment_μB": 1.84}, "notes_on_the_results": {"notes": ["Relaxed FeSi: space group P2_13, 8 atoms in the primitive cell, 11.72 Å³ per atom, 5.95 g/cm³", "Neighbours: Fe has 7 Si (1 at 2.29, 3 at 2.38 and 3 at 2.55 Å) and 6 Fe at 2.78 Å. Si has 7 Fe (1 at 2.29, 3 at 2.38 and 3 at 2.55 Å). The shortest Si–Si distance is 2.81 Å.", "Formation energy: 0.065 eV per atom, from ferromagnetic bcc Fe (space group Im-3m) and Si (space group Fd-3m).", "Magnetism: antiferromagnetic, with no net moment. Spins are opposed in 1/3 of the Fe–Fe pairs at 2.78 Å. The moments within atomic spheres, whose radii are about 0.4 of each atom's shortest bond and so grow with it, are Fe ±1.84 and ±1.79; Si ±0.10 and 0.00 μB. This order is the lowest that a search in r²SCAN found from 14 collinear starts. B3LYP didn't give both parallel and opposed spins in states that can be compared, so no energy between orders is given. In r²SCAN itself, the best order with opposed spins lies 1.9 meV per Fe below parallel spins.", "The d or f electrons can settle in several states. Started with a U on them, they end 20 meV per atom lower than from the usual start, before B3LYP moves any atom, and that state is given. The U itself isn't in the result.", "This state strains the crystal by up to 2.3% and shifts atoms by up to 0.09 Å, which is averaged out in the structure above.", "B3LYP began from r²SCAN's result, and ran on a coarser k-mesh. r²SCAN makes this crystal a metal, unlike B3LYP, so it can't correct the energy for that mesh, which may leave it off by a few meV per atom.", "r²SCAN had relaxed the crystal to 10.97 Å³ per atom.", "Band gap (B3LYP): 0.58 eV, indirect. The least direct gap is 0.69 eV. That is in the zone of the magnetic cell, which is twice as large as the crystal's primitive cell and folds its bands. On this structure r²SCAN has no gap."]}, "run_times": {"this_calculation": ["r²SCAN single point, 10 runs: from 6 s (8 atoms, 128 k-points) to 1.7 min (8 atoms, 432 k-points, spin-polarised, light settings) on 4 vCPUs, summing to 4.9 min.", "r²SCAN single point, 16 runs (spin-polarised): from 12 s (8 atoms, 432 k-points, light settings) to 2.2 min (16 atoms, 216 k-points, light settings) on 16 vCPUs, summing to 19 min.", "r²SCAN relaxation, 9 runs (spin-polarised): from 19 s (8 atoms, 432 k-points, 6 steps) to 6.3 min (16 atoms, 180 k-points, 10 steps) on 16 vCPUs (Intel Xeon), summing to 28 min.", "r²SCAN relaxation (8 atoms, 432 k-points, 6 steps): 95 s on 4 vCPUs (Intel Xeon).", "B3LYP single point, 10 runs: from 40 s (8 atoms, 128 k-points) to 27 min (16 atoms, 64 k-points, spin-polarised) on 16 vCPUs, summing to 73 min.", "B3LYP relaxation, 2 runs: 46 s (8 atoms, 128 k-points, 5 steps) and 32 min (16 atoms, 64 k-points, spin-polarised, 8 steps) on 16 vCPUs (AMD EPYC).", "r²SCAN single point with band energies (16 atoms, 486 k-points, bands at 344 k-points, spin-polarised): 2.2 min on 16 vCPUs (AMD EPYC).", "B3LYP single point with band energies, 4 runs (16 atoms, 72 k-points, spin-polarised): from 12 min to 15 min (both of those: bands at 11 k-points) on 16 vCPUs (AMD EPYC), summing to 53 min.", "Together these used 56 vCPU-hours."]}}